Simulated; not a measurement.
{"formula": "Ga2GeO4", "space_group": "Ama2", "property": "surface energy and band edges", "of": {"face": "(1 2 0)", "terminations": ["half a plane of O, with O at 0.78 Å and Ga at 0.91 Å beneath it as cut", "half a plane of O, with O at 0.78 Å and Ga at 0.91 Å beneath it as cut"]}, "method": {"name": "r²SCAN on a slab, with HSE06 for the band edges that are marked so", "program": "dft", "known_error": "In our tests on ten faces, ionisation energies were on average 0.4 eV off in HSE06 and 0.8 in r²SCAN, and up to 1.1 and 1.7 too low (MgO), and seven faces' affinities 0.3 and 0.4 eV off on average, and up to 0.9 and 1.2; the surface energy is untested."}, "notes": ["The band edges are the crystal's own, and leave out the face's states in the gap, which either side may hold.", "The cut leaves half of one plane on each side, and a face that ends in a whole plane can have very different values.", "The cut breaks 6.1 Ga–O (1.78 to 1.86 Å) bonds per nm², for the two new faces together.", "The slab's two sides end in the same planes, but their atoms may lie differently, so its energy and stress are their means, and any pair of numbers has one for each.", "The slab is bare and stoichiometric. A learned potential (PET-OMat) chose its cut and starting positions, from which r²SCAN relaxed it, with its middle held. A reconstruction may have been missed.", "The remaining notes are on the crystal's structure and ground state.", "The gap in r²SCAN is typically 20 to 30% too narrow, by our tests."], "caution": "Some of these results are doubtful; see the notes after them.", "structure": {"cell": {"a": 8.284, "b": 9.78, "c": 5.077}, "sites": [["Ga", "8c", 0.0505, 0.1667, 0], ["Ge", "4b", 0.25, 0.0807, 0.4879], ["O", "4a", 0, 0, 0.1148], ["O", "4b", 0.25, 0.1902, 0.1768], ["O", "8c", 0.0786, 0.1971, 0.6438]], "relaxed_in": "r²SCAN", "starting_structure": "a guess, made by putting other elements into another crystal's structure, and relaxing or resizing it with learned potentials", "slab": {"atoms": 140, "thickness_A": 21.1, "surface_cell": {"a": 9.95, "b": 10.15, "gamma": 104.8}}}, "values": {"mean_surface_energy_J_per_m2": 0.94, "ionisation_energy_eV": [6.85, 6.83], "electron_affinity_eV": [2.99, 2.97], "ionisation_energy_hse06_eV": [7.31, 7.28], "electron_affinity_hse06_eV": [2.65, 2.63], "filled_surface_states_above_valence_top_eV": 0.84, "empty_surface_states_below_conduction_bottom_eV": 0.46, "mean_tensile_surface_stress_averaged_over_directions_N_per_m": -1.0, "outer_atoms_move_out_from_slab_middle_A": [{"O": -0.92}, {"O": -0.91}]}, "ground_state": {"method": "r²SCAN", "program": "dft", "energy_above_hull_meV_per_atom": 124, "magnetic_order": "none"}, "notes_on_the_results": {"notes": ["Relaxing forms new Ge–O bonds of 1.95 Å.", "It moves Ga atoms by up to 2.0 Å, so the values are of a face that has rearranged, and may no longer end as it was cut.", "Another cut of this face, which the learned potential puts about as low or lower, wasn't calculated to the end or failed a check."]}, "run_times": {"this_property": ["The learned potential PET-OMat, first guess at the structure, which DFT may not use (14 atoms): 11 s on 4 vCPUs (AMD EPYC).", "The learned potential PET-OMat, screening and relaxations of candidate slabs, 4 runs (at most 128 atoms): from 2.0 min (1 face) to 11 min (13 faces) on 16 vCPUs (AMD EPYC), summing to 22 min.", "r²SCAN single point, 23 runs: from 11 s (28 atoms, 16 k-points, cell with vacuum) to 9.8 min (140 atoms, 36 k-points, cell with vacuum) on 16 vCPUs (AMD EPYC), summing to 30 min.", "r²SCAN single point, 9 runs: from 8 s (14 atoms, 48 k-points) to 30 s (42 atoms, 6 k-points, cell with vacuum) on 4 vCPUs (AMD EPYC), summing to 2.7 min.", "r²SCAN relaxation in a fixed cell, 10 runs (cell with vacuum): from 20 s (28 atoms, 12 k-points, 6 steps) to 2.7 min (140 atoms, 4 k-points, 11 steps) on 16 vCPUs (AMD EPYC), summing to 9.1 min.", "r²SCAN single point with band energies, 5 runs (cell with vacuum): from 45 s (42 atoms, 16 k-points, bands at 38 k-points) to 3.2 min (140 atoms, 6 k-points, bands at 14 k-points) on 16 vCPUs (AMD EPYC), summing to 8.8 min.", "r²SCAN single point with band energies, 2 runs (14 atoms, bands at 1 k-point): 8 s (32 k-points) and 8 s (48 k-points) on 4 vCPUs (AMD EPYC).", "HSE06 single point with band energies (14 atoms, 32 k-points, bands at 2 k-points): 15 s on 16 vCPUs (AMD EPYC).", "HSE06 single point, 5 runs (cell with vacuum): from 30 s (28 atoms, 9 k-points) to 3.3 min (84 atoms, 4 k-points) on 16 vCPUs (AMD EPYC), summing to 7.2 min.", "Together these used 21 vCPU-hours.", "These runs were for 7 cuts of its faces together."]}}